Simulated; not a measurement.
{"material": "amorphous Ge₃₉Si₁₇Se₄₄", "nominal_atomic_percent": {"Ge": 39.0, "Se": 44.0, "Si": 17.0}, "how_its_cells_were_made": "A learned potential (a NEP) cooled 6 melts of about 100 atoms (starting temperature 1200 K) at 0.7 K/ps, under 0.3 GPa, and another, PET-MAD, annealed them. VASP, in r²SCAN+rVV10 without spin, then relaxed each glass's atoms and volume at 0 K. The melts were cooled under a load, which was chosen to bring six trial glasses near their measured densities. So fast a quench leaves more disorder than a real glass has, and the composition may really crystallise or unmix.", "cell": "Number 3 of 6. One cell's values scatter about the glass's.", "atoms_in_the_cell": {"Ge": 39, "Se": 44, "Si": 17}, "structure": {"method": "A learned potential's quench, last relaxed in r²SCAN+rVV10 by our DFT code.", "cubic_cell_side_angstrom": 13.864, "positions_angstrom": {"Ge": [[6.74, 7.23, 10.62], [5.05, 12.66, 1.34], [12.75, 0.57, 2.29], [10.59, 8.99, 9.81], [1.34, 3.32, 3.36], [11.74, 12.91, 9.0], [7.05, 12.03, 9.7], [5.08, 12.48, 11.22], [1.93, 1.45, 13.85], [0.21, 2.42, 1.43], [2.07, 0.61, 4.56], [5.12, 3.97, 7.78], [12.34, 7.24, 9.26], [5.29, 7.45, 2.89], [9.47, 9.06, 6.11], [10.17, 10.2, 12.02], [5.87, 10.81, 7.89], [5.29, 0.87, 12.26], [0.6, 12.59, 1.67], [7.15, 10.27, 5.85], [8.84, 6.27, 7.98], [0.08, 2.95, 5.49], [5.18, 2.84, 1.71], [12.27, 1.32, 4.62], [6.17, 8.13, 5.24], [12.04, 12.9, 5.66], [6.08, 4.67, 10.22], [10.96, 0.63, 0.59], [1.3, 1.18, 6.78], [6.85, 5.54, 13.76], [10.69, 11.97, 13.81], [7.68, 1.33, 12.41], [8.49, 1.11, 0.86], [9.75, 8.21, 13.39], [4.54, 2.88, 11.12], [0.08, 9.29, 8.64], [8.96, 11.23, 1.66], [8.03, 8.98, 1.06], [2.21, 2.93, 11.88]], "Se": [[10.28, 11.39, 3.66], [9.03, 6.76, 11.63], [8.26, 6.8, 5.55], [5.17, 12.94, 6.88], [7.76, 10.63, 11.8], [2.94, 12.43, 10.13], [9.95, 13.2, 7.06], [4.21, 5.49, 4.36], [1.06, 7.04, 5.9], [0.02, 10.37, 10.86], [4.1, 1.89, 5.29], [2.56, 8.68, 3.13], [0.93, 5.53, 2.43], [13.53, 10.55, 4.68], [11.69, 10.46, 8.15], [10.09, 2.45, 4.83], [11.61, 7.84, 2.94], [7.59, 3.05, 1.99], [0.85, 13.33, 13.17], [12.26, 5.19, 10.53], [4.55, 4.76, 0.49], [11.08, 2.48, 8.61], [13.39, 7.45, 13.41], [12.73, 10.82, 0.85], [5.4, 7.49, 12.75], [13.8, 13.13, 7.52], [2.72, 4.66, 8.24], [8.16, 3.5, 11.22], [11.57, 2.14, 12.65], [0.81, 1.99, 10.22], [1.89, 5.27, 12.19], [7.71, 2.05, 7.79], [2.53, 10.55, 6.46], [3.1, 8.59, 9.84], [7.68, 6.83, 2.14], [4.2, 11.82, 3.42], [4.41, 1.7, 8.95], [7.33, 13.79, 4.05], [2.71, 10.1, 13.23], [11.24, 6.47, 7.29], [8.53, 8.77, 8.52], [9.25, 0.22, 10.97], [4.78, 7.36, 7.1], [10.95, 4.9, 1.16]], "Si": [[2.27, 10.44, 10.99], [3.75, 3.32, 3.57], [4.27, 0.94, 0.57], [2.14, 6.58, 3.93], [12.05, 10.08, 2.97], [7.38, 13.07, 1.9], [1.43, 9.12, 5.06], [2.25, 2.48, 8.55], [3.98, 9.36, 7.84], [12.63, 3.76, 0.04], [9.07, 2.06, 9.62], [13.5, 5.38, 12.42], [4.72, 11.18, 13.3], [11.49, 7.09, 0.75], [5.98, 12.13, 4.9], [6.35, 9.5, 13.34], [9.79, 1.63, 6.89]]}}, "density": {"method": "The volume that VASP's r²SCAN+rVV10 gave after the learned potential's quench.", "known_error": "It was about 4% under the measured density in 32 chalcogenide glasses and films.", "g_per_cm3": 4.23}, "thermal_conductivity": {"method": "Calculated by the harmonic theory of Allen and Feldman, in r²SCAN+rVV10 without spin, by our plane-wave PAW DFT code. That relaxed the cell's atoms again at its volume, to 0.003 eV/Å, and found its force constants by perturbation theory, at 300 eV and Γ. They were interpolated to 4×4×4 wavevectors, with the long-ranged forces of the Born charges. A mode's diffusivity sums its couplings to the others by the heat flux, and we gave that sum's delta function a Gaussian's standard deviation of 0.51 meV, which is four spacings of the lower half of the modes. The modes have Bose–Einstein statistics, and the structure is frozen at every temperature. Anharmonicity, the long free paths of sound waves, any electrons' heat and a film's interfaces are left out.", "known_error": "It usually reads low, and it failed its check on changes. For about 35 chalcogenide glasses and films at room temperature, it gave a median of about 0.75 of the measured value, and 0.6 to 1.15 for eight in ten. Most bulk selenides read about 0.7, as did Ge₂Sb₂Te₅, the best-measured film, while one laboratory's films and two Te-rich glasses mostly read high. It followed the changes among bulk Ge–Ga–Se glasses, but among like tellurides it did worse than assuming none. Other temperatures are unchecked, and many such glasses soften or crystallise below 600 K.", "at_300_k_w_per_m_k": 0.197, "along_x_y_and_z_at_300_k_w_per_m_k": [0.204, 0.189, 0.198], "by_temperature_w_per_m_k": {"100 K": 0.17, "150 K": 0.184, "200 K": 0.191, "250 K": 0.195, "300 K": 0.197, "400 K": 0.199, "500 K": 0.2, "600 K": 0.201}}, "dielectric_response": {"method": "Perturbation theory in r²SCAN+rVV10 by our DFT code, on one shifted k-point, with the ions' part from the harmonic modes at Γ. One soft mode can dominate that part in a cell.", "known_error": "These weren't checked against measurements, and defect levels in a quenched cell's gap can inflate them. In 99 chalcogenide cells the electronic constant was a median 6% above that of a method in VASP, and the static one 9%. In this cell, the program warned that the k-points may be too few for this response.", "electronic_dielectric_constant": 9.57, "static_dielectric_constant": 13.6, "mean_born_charges_e": {"Ge": 1.03, "Se": -1.64, "Si": 1.89}}, "run_times": ["r²SCAN+rVV10 relaxation, perturbation theory with a field and Allen–Feldman sums in our DFT code (100 atoms): 902 s on 16 vCPUs (AMD EPYC)."]}